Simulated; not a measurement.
{"material": "amorphous SiO₂/largely crystalline HfO₂ with an oxide layer of 75% Mo and 25% Te", "family": "dipole layers between amorphous silica and largely crystalline hafnia", "design": {"dopant": "Te", "codopant": "Mo", "share": 75}, "added_cations_1e14_per_cm2": {"Mo": 5.44, "Te": 1.81}, "method": "Learned potentials made this structure. NEP89 quenched the two films, and PET-MAD relaxed them, and then, with every mass set to 25 u, melted the middle of the stack at 5000 K, held it at 3200 K for 4.5 ps, cooled it to 1400 K in 9 ps and then to 100 K, and relaxed it. r²SCAN at 500 eV (PAW, Γ point, dipole correction) then relaxed it for up to 12 steps, towards 0.12 eV/Å. Atoms tagged 0 stayed where the potentials put them, and those tagged 2 moved as one body. The undoped stacks' and crystalline oxides' values were calculated beforehand in the DFT code, with the same PAW files. A threshold shift is the vacuum step of a blank, which is the same stack with a layer of HfO₂, less this stack's.", "check_against_measurements": "This method missed its check: for six elements, differences between mean shifts were 0.32 V off, where 0.25 was allowed and predicting no change gives 0.44. That supports a large change's direction, and not its size. The other quantities are unchecked. No measured shift was compared for Mo. No measured shift was compared for Te.", "limits": "There is no silicon channel, gate metal or fixed charge, and the layer was put at the interface by hand. The potentials have no explicit long-range electrostatics. PET-MAD's energies favour large dipoles more than r²SCAN's do, so it probably exaggerates differences between layers. The slab's free faces can set its gap. The melt's height is fixed by an assumed volume for each oxide, which the added thickness mostly repeats.", "note": "This is one small glass. Its step scatters from glass to glass by 0.6 to 1.2 V, depending on the layer, so only the mean of many is a prediction. A state's shares are as the DFT code divides it among the atoms, and another division would give other shares.", "zero_of_the_shifts": "The blank only adds HfO₂ to HfO₂, which should shift nothing, yet its vacuum step lies 0.26 ± 0.05 V from that of the stack with no layer, for an unknown cause. So the zero of these shifts is unsure by about that much, and those from the blank were mostly more negative than the measured ones.", "threshold_shift_of_all_cells_V": {"mean": -0.479, "standard_error": 0.072, "cells": 123, "mean_from_the_stack_with_no_layer": -0.195}, "r2SCAN": {"vacuum_step_hafnia_less_silica_eV": -1.043, "slab_gap_eV": 2.596, "highest_filled_state_shares": {"O": 0.95, "Si": 0.0, "Hf": 0.04, "Te": 0.0, "Mo": 0.01}, "lowest_empty_state_shares": {"O": 0.37, "Si": 0.01, "Hf": 0.02, "Te": 0.03, "Mo": 0.58}, "threshold_shift_V": -0.734, "largest_force_left_eV_per_angstrom": 0.115, "dopants": {"Mo": {"effective_coordination_number": 4.1, "oxygen_bond_angstrom": 1.8, "share_of_its_oxygens_on_Si": 0.12, "share_of_its_oxygens_on_Hf": 0.58}, "Te": {"effective_coordination_number": 2.99, "oxygen_bond_angstrom": 1.896, "share_of_its_oxygens_on_Si": 0.33, "share_of_its_oxygens_on_Hf": 0.5}}, "Si_O_Si_bridges": 44, "oxygens_on_one_Si": 8, "O_O_bonds": 0}, "structure_from_the_learned_potentials": {"cell_angstrom": [10.5, 10.5, 31.0], "elements": "O O Si O Si Si Si O O O O Si O O O O O O O Si O Si O Si O Si Si O O Si O Si O O O O O Si O O Si O Si Si O O Si O O O O Si Si O O O Si O Si O O O O O O O O Si O Si Si O O O O O Hf O O Hf Hf Hf O O Hf O O O O O Hf O O Hf Hf Hf Hf O O O O O Hf O Hf O O O Hf O O O O O O O Hf Hf Hf Hf Hf O Hf Hf O O O O O O Hf O O Hf O O O Hf O O Hf O O O O O O O Te Mo O O O O O O O Mo Mo O O O O Mo O O O Te Mo O O O Mo O", "tags": "101011100100100101101010100100100100001110111010000001001110011101100010112121111111211222211212121111211221211222221111112121111111211112211111111111111111111111111111111111", "positions_angstrom": [[3.802, 1.514, 9.987], [4.858, 1.587, 7.592], [5.084, 7.001, 9.414], [4.294, 5.002, 6.671], [9.794, 1.254, 10.94], [4.199, 3.401, 13.019], [7.222, 7.519, 13.26], [9.667, 4.363, 6.075], [8.791, 8.791, 8.218], [0.855, 1.761, 11.123], [9.619, 6.216, 7.738], [8.195, 3.984, 6.696], [4.431, 6.278, 10.673], [8.882, 0.385, 5.124], [7.023, 5.058, 6.34], [9.52, 0.333, 9.672], [2.601, 3.229, 5.859], [3.044, 7.374, 12.686], [6.459, 2.206, 9.798], [2.325, 1.642, 5.96], [0.518, 4.918, 17.122], [7.65, 1.052, 5.97], [7.941, 8.06, 19.174], [9.894, 7.629, 8.475], [5.931, 8.34, 12.628], [5.708, 5.776, 6.927], [1.197, 8.036, 6.199], [9.823, 5.179, 11.484], [0.794, 8.129, 7.796], [0.125, 5.529, 6.645], [5.892, 8.295, 9.914], [8.999, 10.402, 8.224], [2.305, 1.253, 7.563], [3.209, 5.37, 16.765], [0.942, 1.291, 5.217], [7.701, 0.554, 7.522], [5.988, 5.991, 8.515], [3.509, 1.893, 8.47], [5.393, 0.067, 11.209], [0.424, 7.303, 12.623], [3.185, 6.132, 11.662], [0.524, 9.231, 5.346], [6.17, 9.161, 11.237], [8.315, 9.99, 12.698], [8.893, 2.567, 10.665], [8.339, 3.732, 8.293], [0.264, 6.496, 11.235], [3.242, 3.494, 8.479], [4.696, 9.592, 7.036], [5.389, 7.23, 6.266], [7.774, 2.646, 5.917], [4.857, 0.524, 6.334], [4.173, 8.086, 6.943], [7.39, 4.638, 10.461], [3.883, 7.493, 8.437], [3.593, 0.827, 5.351], [7.727, 3.244, 9.739], [6.882, 6.493, 14.425], [8.187, 5.162, 11.762], [1.544, 5.079, 7.305], [6.196, 0.616, 5.436], [7.239, 0.434, 13.468], [3.488, 4.719, 12.38], [10.135, 7.394, 10.055], [0.556, 6.672, 5.578], [7.735, 9.564, 11.242], [1.766, 5.969, 10.862], [10.387, 0.167, 5.704], [2.803, 8.039, 6.083], [2.924, 4.26, 7.074], [5.254, 1.595, 10.738], [10.269, 0.291, 7.314], [9.096, 4.705, 15.279], [8.533, 0.873, 23.078], [6.1, 4.536, 24.053], [3.032, 1.181, 21.216], [1.825, 6.283, 25.029], [5.016, 6.286, 22.611], [5.072, 9.102, 18.173], [1.696, 6.14, 21.187], [6.319, 9.687, 19.603], [1.702, 2.873, 21.284], [5.14, 2.604, 11.983], [8.461, 8.075, 23.084], [9.51, 1.034, 24.807], [5.046, 2.806, 22.593], [9.49, 2.646, 19.808], [6.098, 1.036, 24.06], [8.296, 2.784, 25.154], [3.155, 8.034, 24.991], [6.988, 6.289, 23.434], [1.756, 2.496, 19.232], [0.652, 2.52, 16.416], [1.825, 9.78, 25.033], [4.082, 8.04, 23.076], [6.989, 2.785, 23.435], [9.035, 0.949, 21.08], [8.294, 6.278, 25.15], [7.699, 6.213, 21.417], [0.333, 4.419, 21.153], [2.099, 6.554, 19.218], [0.481, 1.277, 21.658], [9.512, 4.535, 24.794], [1.376, 4.786, 14.516], [6.899, 4.501, 14.749], [3.151, 1.032, 24.98], [0.074, 2.776, 24.091], [3.54, 0.44, 17.205], [6.988, 9.786, 23.438], [8.528, 4.524, 23.047], [2.53, 6.26, 23.139], [8.294, 9.78, 25.16], [0.073, 6.282, 24.094], [0.072, 9.78, 24.102], [6.098, 8.036, 24.061], [0.785, 4.529, 25.867], [4.085, 4.542, 23.139], [4.096, 1.08, 23.15], [0.173, 3.291, 18.237], [8.686, 4.403, 20.945], [1.541, 6.702, 17.218], [6.308, 1.859, 17.326], [9.51, 8.034, 24.803], [8.838, 7.991, 21.092], [3.153, 4.536, 24.979], [2.708, 8.033, 21.306], [9.147, 5.408, 19.105], [2.501, 9.85, 23.118], [7.027, 3.74, 19.382], [5.589, 8.514, 15.821], [3.684, 8.057, 19.345], [4.988, 9.827, 22.713], [0.785, 1.034, 25.876], [3.561, 1.247, 18.982], [5.326, 0.878, 19.751], [7.797, 10.392, 16.207], [7.766, 2.66, 21.577], [1.824, 2.781, 25.027], [0.784, 8.029, 25.874], [4.778, 6.156, 18.894], [1.632, 10.011, 21.245], [8.818, 2.868, 17.384], [7.542, 9.766, 21.383], [2.563, 2.793, 23.18], [5.093, 0.475, 15.268], [9.552, 0.437, 12.311], [10.137, 9.64, 20.766], [0.011, 2.721, 13.687], [1.282, 3.197, 12.329], [1.673, 8.172, 13.79], [5.221, 8.388, 20.6], [7.764, 4.25, 12.988], [6.084, 4.787, 16.729], [3.005, 4.489, 21.288], [3.146, 8.98, 14.846], [7.799, 6.706, 11.968], [7.442, 2.549, 15.138], [4.599, 4.856, 17.724], [0.136, 3.849, 15.246], [7.959, 0.654, 19.26], [4.195, 3.284, 18.438], [2.825, 2.437, 13.186], [8.394, 8.641, 13.604], [7.516, 2.313, 18.471], [2.581, 9.878, 19.486], [5.054, 3.834, 14.28], [10.259, 7.559, 17.767], [8.584, 6.761, 17.905], [4.195, 9.368, 16.269], [1.1, 9.714, 13.489], [1.086, 7.463, 15.329], [3.007, 8.117, 17.281], [6.828, 0.876, 15.223], [10.487, 7.052, 21.288]]}, "structure_after_r2SCAN": {"cell_angstrom": [10.5, 10.5, 31.0], "elements": "O O Si O Si Si Si O O O O Si O O O O O O O Si O Si O Si O Si Si O O Si O Si O O O O O Si O O Si O Si Si O O Si O O O O Si Si O O O Si O Si O O O O O O O O Si O Si Si O O O O O Hf O O Hf Hf Hf O O Hf O O O O O Hf O O Hf Hf Hf Hf O O O O O Hf O Hf O O O Hf O O O O O O O Hf Hf Hf Hf Hf O Hf Hf O O O O O O Hf O O Hf O O O Hf O O Hf O O O O O O O Te Mo O O O O O O O Mo Mo O O O O Mo O O O Te Mo O O O Mo O", "tags": "101011100100100101101010100100100100001110111010000001001110011101100010112121111111211222211212121111211221211222221111112121111111211112211111111111111111111111111111111111", "positions_angstrom": [[3.784, 1.523, 9.987], [4.858, 1.587, 7.592], [5.076, 7.001, 9.429], [4.294, 5.002, 6.671], [9.776, 1.276, 10.966], [4.15, 3.441, 13.07], [7.166, 7.576, 13.309], [9.667, 4.363, 6.075], [8.791, 8.791, 8.218], [0.811, 1.834, 11.234], [9.619, 6.216, 7.738], [8.195, 3.984, 6.696], [4.392, 6.306, 10.694], [8.882, 0.385, 5.124], [7.023, 5.058, 6.34], [9.527, 0.363, 9.674], [2.601, 3.229, 5.859], [3.034, 7.406, 12.764], [6.422, 2.28, 9.829], [2.325, 1.642, 5.96], [0.428, 5.051, 17.239], [7.65, 1.052, 5.97], [7.909, 8.134, 19.339], [9.894, 7.629, 8.475], [5.889, 8.4, 12.658], [5.708, 5.776, 6.927], [1.197, 8.036, 6.199], [9.797, 5.261, 11.581], [0.794, 8.129, 7.796], [0.125, 5.529, 6.645], [5.879, 8.299, 9.946], [8.999, 10.402, 8.224], [2.305, 1.253, 7.563], [3.155, 5.459, 16.911], [0.942, 1.291, 5.217], [7.701, 0.554, 7.522], [5.988, 5.991, 8.515], [3.509, 1.893, 8.47], [5.381, 0.109, 11.211], [0.419, 7.41, 12.668], [3.163, 6.177, 11.717], [0.524, 9.231, 5.346], [6.143, 9.197, 11.258], [8.272, 10.05, 12.755], [8.871, 2.585, 10.686], [8.339, 3.732, 8.293], [0.244, 6.568, 11.3], [3.242, 3.494, 8.479], [4.696, 9.592, 7.036], [5.389, 7.23, 6.266], [7.774, 2.646, 5.917], [4.857, 0.524, 6.334], [4.173, 8.086, 6.943], [7.417, 4.683, 10.488], [3.883, 7.493, 8.437], [3.593, 0.827, 5.351], [7.721, 3.285, 9.76], [6.809, 6.564, 14.483], [8.159, 5.215, 11.822], [1.544, 5.079, 7.305], [6.196, 0.616, 5.436], [7.244, 0.524, 13.551], [3.448, 4.76, 12.43], [10.13, 7.412, 10.062], [0.556, 6.672, 5.578], [7.702, 9.619, 11.291], [1.741, 6.025, 10.928], [10.387, 0.167, 5.704], [2.803, 8.039, 6.083], [2.924, 4.26, 7.074], [5.222, 1.641, 10.76], [10.269, 0.291, 7.314], [9.055, 4.78, 15.361], [8.452, 0.974, 23.255], [6.015, 4.638, 24.232], [2.968, 1.282, 21.375], [1.74, 6.385, 25.209], [4.938, 6.388, 22.795], [5.038, 9.158, 18.309], [1.631, 6.245, 21.348], [6.251, 9.78, 19.762], [1.65, 2.97, 21.455], [5.058, 2.636, 12.008], [8.377, 8.175, 23.266], [9.425, 1.136, 24.987], [4.968, 2.907, 22.777], [9.4, 2.738, 19.965], [6.013, 1.138, 24.24], [8.211, 2.886, 25.334], [3.07, 8.136, 25.171], [6.903, 6.39, 23.614], [1.69, 2.604, 19.393], [0.629, 2.651, 16.635], [1.74, 9.882, 25.213], [3.998, 8.143, 23.261], [6.904, 2.887, 23.615], [8.965, 1.045, 21.262], [8.209, 6.38, 25.33], [7.627, 6.31, 21.594], [0.266, 4.5, 21.289], [2.023, 6.663, 19.366], [0.41, 1.383, 21.818], [9.427, 4.636, 24.974], [1.335, 4.832, 14.634], [6.848, 4.575, 14.823], [3.066, 1.134, 25.16], [-0.011, 2.878, 24.271], [3.544, 0.515, 17.334], [6.904, 9.888, 23.618], [8.45, 4.624, 23.227], [2.446, 6.369, 23.317], [8.209, 9.882, 25.34], [-0.012, 6.384, 24.274], [-0.013, 9.882, 24.282], [6.013, 8.138, 24.241], [0.7, 4.631, 26.047], [4.003, 4.646, 23.325], [4.015, 1.181, 23.334], [0.1, 3.446, 18.43], [8.608, 4.5, 21.117], [1.495, 6.807, 17.355], [6.309, 1.918, 17.466], [9.426, 8.136, 24.983], [8.773, 8.09, 21.279], [3.068, 4.638, 25.159], [2.643, 8.128, 21.463], [9.143, 5.5, 19.268], [2.417, 9.948, 23.291], [6.975, 3.842, 19.52], [5.602, 8.649, 15.978], [3.623, 8.155, 19.486], [4.909, 9.927, 22.894], [0.7, 1.136, 26.056], [3.483, 1.343, 19.114], [5.233, 0.954, 19.884], [7.846, 10.502, 16.289], [7.692, 2.76, 21.758], [1.739, 2.883, 25.207], [0.699, 8.13, 26.054], [4.722, 6.235, 19.038], [1.572, 10.114, 21.408], [8.776, 2.991, 17.529], [7.462, 9.864, 21.555], [2.488, 2.888, 23.362], [5.103, 0.567, 15.393], [9.537, 0.45, 12.335], [10.072, 9.73, 20.977], [-0.014, 2.725, 13.879], [1.194, 3.223, 12.498], [1.678, 8.227, 13.883], [5.135, 8.503, 20.757], [7.713, 4.314, 13.052], [6.008, 4.892, 16.807], [2.931, 4.595, 21.471], [3.16, 9.022, 14.962], [7.736, 6.754, 12.02], [7.402, 2.646, 15.256], [4.556, 4.942, 17.855], [0.099, 3.929, 15.414], [7.89, 0.747, 19.43], [4.157, 3.355, 18.551], [2.775, 2.497, 13.283], [8.339, 8.694, 13.649], [7.49, 2.408, 18.622], [2.513, 9.976, 19.635], [5.029, 3.869, 14.318], [10.215, 7.672, 17.923], [8.566, 6.85, 18.076], [4.168, 9.447, 16.406], [1.129, 9.782, 13.612], [1.093, 7.507, 15.416], [2.953, 8.215, 17.401], [6.834, 0.957, 15.321], [10.404, 7.121, 21.472]]}, "run_times": ["melt and quench of 2 cells with the learned potential PET-MAD, 64 runs (174 atoms): 2,649 to 7,517 s each on 4 vCPUs (AMD EPYC, Intel Xeon).", "r²SCAN relaxation, 128 runs (174 atoms): 119 to 996 s each on 16 vCPUs (AMD EPYC, Intel Xeon).", "HSE06 single point, 4 runs (174 atoms): 611 to 1,104 s each on 16 vCPUs (AMD EPYC, Intel Xeon)."]}